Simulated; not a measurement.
{"formula": "C18H17NO", "space_group": "P-1", "property": "band gap under pressure", "method": {"name": "r²SCAN+rVV10, from cells of slightly less and more volume with the shape and atoms relaxed, at 0 K", "program": "dft", "known_error": "In our tests of r²SCAN on nine mostly stiff crystals without moments, the gap's dE/d ln V was on average 1.0 eV from the measured one and its dE/dP 7 meV per GPa, though a soft crystal's error per GPa can be many times that."}, "notes": ["Its molecules, chains or layers are only weakly bound to one another, so the modulus, and any slope per GPa, is rough.", "The remaining notes are on the crystal's structure and ground state.", "In a crystal of molecules, the gap in r²SCAN+rVV10 was typically 35 to 45% narrower than by G₀W₀ in our tests."], "caution": "Some of these results are doubtful; see the notes after them.", "values": {"gap_slope_with_pressure_meV_per_GPa": -75.0, "gap_slope_with_log_volume_eV": 0.93, "least_direct_gap_slope_with_log_volume_eV": 0.75, "hydrostatic_bulk_modulus_GPa": 12.4}, "structure": {"cell": {"a": 8.224, "b": 9.032, "c": 8.868, "alpha": 97.53, "beta": 101.28, "gamma": 90.86}, "sites": [["C", "2i", 0.0244, 0.1144, 0.3155], ["C", "2i", 0.012, 0.1196, 0.8712], ["C", "2i", 0.0737, 0.0253, 0.7694], ["C", "2i", 0.0757, 0.7744, 0.5986], ["C", "2i", 0.1763, 0.5416, 0.2612], ["C", "2i", 0.2, 0.5303, 0.1091], ["C", "2i", 0.2114, 0.7135, 0.7107], ["C", "2i", 0.2387, 0.0597, 0.7364], ["C", "2i", 0.2754, 0.4627, 0.3662], ["C", "2i", 0.2763, 0.2036, 0.7069], ["C", "2i", 0.3182, 0.4372, 0.0611], ["C", "2i", 0.3654, 0.956, 0.7439], ["C", "2i", 0.394, 0.3692, 0.3177], ["C", "2i", 0.414, 0.3534, 0.1643], ["C", "2i", 0.4329, 0.2457, 0.6873], ["C", "2i", 0.4434, 0.8577, 0.3043], ["C", "2i", 0.4689, 0.7539, 0.8982], ["C", "2i", 0.4769, 1.0009, 0.2753], ["H", "2i", -0.0044, 0.6794, 0.5374], ["H", "2i", 0.0796, 0.1704, 0.2341], ["H", "2i", 0.0815, 0.2199, 0.9324], ["H", "2i", 0.1083, 0.9032, 0.1019], ["H", "2i", 0.0811, 0.6113, 0.2971], ["H", "2i", 0.1286, 0.0823, 0.4011], ["H", "2i", 0.1264, 0.5932, 0.0262], ["H", "2i", 0.1274, 0.8283, 0.5137], ["H", "2i", 0.1806, 0.2849, 0.7027], ["H", "2i", 0.2604, 0.4733, 0.486], ["H", "2i", 0.3357, 0.4304, 0.9424], ["H", "2i", 0.3201, 0.8263, 0.3186], ["H", "2i", 0.3799, 0.081, 0.2669], ["H", "2i", 0.4058, 0.6997, 0.975], ["H", "2i", 0.4586, 0.3592, 0.6689], ["H", "2i", 0.4712, 0.3087, 0.4007], ["H", "2i", 0.4607, 0.1487, 0.0316], ["O", "2i", 0.2054, 0.585, 0.7411], ["N", "2i", 0.3419, 0.8101, 0.7822]], "relaxed_in": "r²SCAN+rVV10", "starting_structure": "a measured one from the Crystallography Open Database"}, "ground_state": {"method": "r²SCAN+rVV10", "program": "dft", "energy_above_hull_meV_per_atom": 166, "band_gap_eV": 3.49, "magnetic_order": "none"}, "notes_on_the_results": {"notes": ["With 2% less and more volume (steps of 0.02 in ln V), and the shape and atoms relaxed, the pressure changes by +0.27 and −0.22 GPa, which is a bulk modulus of 12.4 GPa. Each 1% of volume changes a by 0.45%, b by 0.11% and c by 0.45%, and the angles too.", "The r²SCAN+rVV10 gap changes by −18 meV when squeezed and by +19 meV when stretched, so dE/d ln V is 0.93 eV and dE/dP is −75.0 meV per GPa.", "The least direct gap changes by −14 meV when squeezed and by +16 meV when stretched, so its dE/d ln V is 0.75 eV and its dE/dP is −60.7 meV per GPa.", "A slope of under 1 eV in the volume is within the method's error, so even its sign is unsure.", "The remaining notes are on the crystal's structure and ground state.", "Its volume ends 6% smaller than in the measured structure from which it began. The calculation leaves out thermal and zero-point expansion."]}, "run_times": {"this_property": ["r²SCAN+rVV10 relaxation in a fixed cell, 11 runs (74 atoms, 64 k-points): from 39 s (1 step) to 2.8 min (11 steps) on 16 vCPUs (Intel Xeon), summing to 22 min.", "r²SCAN+rVV10 single point with band energies, 3 runs (74 atoms, bands at 58 k-points): from 24 s (18 k-points) to 30 s (3×3×3 k-mesh) on 16 vCPUs (Intel Xeon), summing to 84 s.", "Together these used 6.3 vCPU-hours."]}}